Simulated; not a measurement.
{"formula": "RbPbBr3", "space_group": "Pnma", "property": "effective masses", "method": {"name": "r²SCAN+rVV10 without spin–orbit coupling or phonons, as the bare bands' conductivity masses, averaged over each edge's carriers at 300 K", "program": "The DFT code and BoltzTraP2 26.3.1", "known_error": "Without spin–orbit coupling, masses in compounds of Tl, Pb, Bi, Po or At can be far off, and in our tests on two lead chalcogenides were about four times the measured ones or more."}, "notes": ["A carrier's mass is the harmonic mean over directions.", "The distance to the next band is the least at one k-point, among the states within 0.1 eV of the edge.", "Spin–orbit coupling on its heavy atoms can change the masses markedly.", "Coordinates of k are in the reciprocal axes of the conventional cell.", "The remaining notes are on the crystal's structure and ground state.", "Without spin–orbit coupling, the gap in r²SCAN+rVV10 of a halide of Tl or Pb is typically about 10% too narrow.", "With spin–orbit coupling a gap in r²SCAN+rVV10 is usually too narrow, so it needn't be nearer the real one than the gap without."], "values": {"electron_mass_mₑ": 0.64, "electron_masses_by_direction_mₑ": {"along b": 0.28, "along a": 0.93, "along c": 11}, "electron_density_of_states_mass_mₑ": 1.6, "effective_density_of_conduction_states_at_300_K_per_cm3": 5e+19, "conduction_bottom_at": "near k = (0.45, 0, 0)", "distance_to_the_next_conduction_band_eV": 0.0, "hole_mass_mₑ": 1.9, "hole_masses_by_direction_mₑ": {"along b": 1.4, "along c": 2.1, "along a": 2.5}, "hole_density_of_states_mass_mₑ": 3.1, "effective_density_of_valence_states_at_300_K_per_cm3": 1.4e+20, "valence_top_at": "near k = (0, 0.36, 0)", "distance_to_the_next_valence_band_eV": 0.0}, "structure": {"cell": {"a": 9.334, "b": 4.562, "c": 16.263}, "sites": [["Rb", "4c", 0.0933, 0.25, 0.1744], ["Pb", "4c", 0.3312, 0.25, 0.9389], ["Br", "4c", 0.1853, 0.25, 0.7845], ["Br", "4c", 0.343, 0.25, 0.5097], ["Br", "4c", 0.4725, 0.25, 0.1178]], "relaxed_in": "r²SCAN+rVV10", "starting_structure": "a calculated one from the Open Quantum Materials Database"}, "ground_state": {"method": "r²SCAN+rVV10", "program": "dft", "energy_above_hull_meV_per_atom": 2, "magnetic_order": "none"}, "run_times": {"this_property": ["r²SCAN+rVV10 single point with band energies, 6 runs (20 atoms, 16 k-points): from 8 s (bands at 24 k-points) to 57 s (bands at 250 k-points) on 16 vCPUs, summing to 2.8 min.", "r²SCAN+rVV10 single point with band energies (20 atoms, 16 k-points, bands at 1 k-point): 10 s on 4 vCPUs (AMD EPYC).", "BoltzTraP2, band interpolation and Boltzmann transport (20 atoms, 8 bands, 635 irreducible k-points): 7 s on 4 vCPUs (Intel Xeon).", "Together these used 46 vCPU-minutes."]}}